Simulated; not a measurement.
{"formula": "LiYPaSe4", "space_group": "Imma", "property": "magnetic ground state among collinear orders", "method": {"name": "r²SCAN+rVV10", "program": "dft", "known_error": "On compounds of Ce, Yb and the actinides in our tests, it told rightly whether a magnet has a net moment or is an antiferromagnet in 29 of 41, and gave moments to 30 of 43 that have no magnetic order. Its competing phases and elements may have used any of our builds. Put on one zero, their energies agreed within 0.13 meV per atom in nine of ten, but about one magnetic run in fifty ended in another state."}, "notes": ["The moments are spins alone, and a site's is that within a sphere whose radius is about 0.4 of its atom's shortest bond.", "The values with spin–orbit coupling rest on a further run, with no atom moved and the spins started along c. All the others leave it out.", "Few compounds of Pa have been made, so a missing competing phase is likelier than usual.", "A partly filled 5f shell has several states in r²SCAN, and a calculation can end in one that is up to 0.1 eV per atom above the lowest, with another gap and another ranking of the magnetic orders.", "The moments on protactinium are the spins alone, without the orbital moment, which opposes the spin and is usually as large or larger. The real moments on protactinium, and their order, may be quite different, or they may vanish.", "r²SCAN puts the filled 5f levels of protactinium too high and the empty ones too low, so the real gap may be much wider than r²SCAN's.", "With spin–orbit coupling a gap in r²SCAN+rVV10 is usually too narrow, so it needn't be nearer the real one than the gap without."], "caution": "Some of these results are doubtful; see the notes after them.", "structure": {"cell": {"a": 8.168, "b": 8.415, "c": 11.617}, "sites": [["Li", "4e", 0, 0.25, 0.6347], ["Y", "4c", 0.25, 0.25, 0.25], ["Pa", "4a", 0, 0, 0], ["Se", "8h", 0, 0.013, 0.2448], ["Se", "8i", 0.2406, 0.25, 0.003]], "relaxed_in": "r²SCAN+rVV10", "starting_structure": "a calculated one from the Alexandria database"}, "values": {"magnetic_order": "antiferromagnetic", "kind_of_order_is_decided_in_this_method": true, "net_moment_μB_per_formula_unit": 0.0, "site_moments_μB": {"Pa": [0.97, -0.97]}, "with_spin_orbit": {"sizes_of_spin_moments_μB": {"Pa": 0.88}}, "without_it_on_the_same_k_points": {"sizes_of_spin_moments_μB": {"Pa": 0.97}}, "list_of_orders": [{"order": "the ground state's order (spins opposed in all of the Pa–Pa pairs at 4.21 Å and none at 7.10 Å)", "energy_meV_per_magnetic_atom": -1.6}, {"order": "spins opposed in all of the Pa–Pa pairs at 4.21 Å and half at 7.10 Å", "energy_meV_per_magnetic_atom": -0.7}, {"order": "spins opposed in half of the Pa–Pa pairs at 4.21 Å and half at 7.10 Å", "energy_meV_per_magnetic_atom": -0.4}, {"order": "parallel spins", "energy_meV_per_magnetic_atom": 0}]}, "ground_state": {"method": "r²SCAN+rVV10", "program": "dft", "energy_above_hull_meV_per_atom": 45}, "notes_on_the_results": {"notes": ["By their coarse meshes of k-points, the list's energies can be several meV off.", "Spins are opposed in all of the Pa–Pa pairs at 4.21 Å. The spins form alternating (010) layers, 4.2 Å apart.", "This is the lowest state found from eight collinear starts. The list's distances and energies, per Pa, are from rougher runs with fewer k-points, on the structure relaxed from parallel spins. With the full k-points, and relaxed only where that promised a gain, this state lies 1.6 meV per Pa below parallel spins. Relaxing this order promised next to no gain, so its structure is the one to which the parallel start relaxed. The list leaves out further states, from +0.1 up.", "The ground state's band edges weren't searched for again with spin–orbit coupling, so its gap with that may be too wide."]}}